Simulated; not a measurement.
{"formula": "SrCaCuF6", "space_group": "P-31c", "property": "dielectric response", "method": {"name": "r²SCAN finite displacements for the vibrations and the Born charges, by forces and Berry phases, and HSE06 perturbation theory for the electronic permittivity, at 0 K, in its magnetic order and averaged over that order's domains", "program": "dft", "known_error": "In our tests of this method on magnetic insulators in which HSE06 gave a value, most of them with a U, the electronic permittivity was typically 5% from the measured one (12 crystals, whose mean errors reached 10%), and the static one typically 7% (15, many measured at room temperature, whose mean errors reached 21%)."}, "notes": ["Perturbation theory here doesn't take r²SCAN with spin, so the electronic permittivity is HSE06's, on the same structure.", "The indices and the reflectance, at normal incidence, hold well below the gap and above the vibrations, and the polarisability is by Clausius and Mossotti's relation. A single permittivity is a mean over directions, and the single index and the reflectance follow from the mean electronic permittivity. The principal indices are listed lowest first, and the birefringence is their spread.", "Tensors have x along a and y in the plane of a and b, and a Born tensor is that of the atom at its site's listed position, with a row for each direction of the field.", "The listed frequencies are harmonic, at Γ and transverse, with each degenerate set given once. Stability away from Γ wasn't calculated.", "The remaining notes are on the crystal's structure and ground state.", "r²SCAN can choose the wrong magnetic order, or give one to a crystal that really has none."], "caution": "Some of these results are doubtful; see the notes after them.", "values": {"static_permittivity": 7.99, "electronic_permittivity": 2.06, "ionic_permittivity": 5.93, "refractive_index": 1.44, "principal_refractive_indices": [1.419, 1.444, 1.444], "birefringence": 0.025, "reflectance_below_the_gap": 0.032, "electronic_polarisability_Å3_per_formula_unit": 8.67, "static_permittivity_tensor": [[6.1, 0, 0], [0, 6.1, 0], [0, 0, 11.8]], "electronic_permittivity_tensor": [[2.08, 0, 0], [0, 2.08, 0], [0, 0, 2.01]], "born_charges_e": [{"site": "Sr", "mean": 2.49, "tensor": [[2.42, -0.06, 0], [0.06, 2.42, 0], [0, 0, 2.63]]}, {"site": "Ca", "mean": 2.29, "tensor": [[2.48, 0, 0], [0, 2.48, 0], [0, 0, 1.9]]}, {"site": "Cu", "mean": 2.02, "tensor": [[2.12, 0, 0], [0, 2.12, 0], [0, 0, 1.84]]}, {"site": "F", "mean": -1.13, "tensor": [[-1.14, -0.11, 0.1], [-0.09, -1.2, -0.37], [0.11, -0.37, -1.06]]}], "infrared_active_frequencies_cm-1": [59, 93, 117, 148, 151, 184, 220, 229, 250, 304, 331, 339, 353, 383], "permittivity_that_each_adds": [2.68, 0.19, 0.17, 0.91, 0.05, 0.09, 0.04, 0.01, 0.0, 0.02, 0.01, 1.28, 0.48, 0.0], "other_optical_frequencies_cm-1": [88, 91, 121, 126, 156, 188, 195, 209, 212, 240, 246, 304, 330, 346, 359, 368, 386, 436, 441, 461], "highest_polar_longitudinal_frequency_cm-1": 483}, "structure": {"cell": {"a": 5.589, "c": 10.282}, "sites": [["Sr", "2b", 0, 0, 0], ["Ca", "2c", "1/3", "2/3", 0.25], ["Cu", "2d", "2/3", "1/3", 0.25], ["F", "12i", 0.0291, 0.367, 0.6397]], "relaxed_in": "r²SCAN", "starting_structure": "a calculated one from the Alexandria database"}, "ground_state": {"method": "r²SCAN", "program": "dft", "energy_above_hull_meV_per_atom": 105, "magnetic_order": "ferromagnetic", "kind_of_order_is_decided_in_this_method": false}, "notes_on_the_results": {"notes": ["Of the 5.93 that the ions add to the mean permittivity, 2.68 comes from the vibration at 59 cm⁻¹ (kinetic energy 64% F and 23% Sr), 1.28 from that at 339 cm⁻¹ (62% F, 23% Ca and 15% Cu) and 0.91 from that at 148 cm⁻¹ (55% Sr and 40% F). The polar vibrations' mean frequency, weighted by what each adds and taken over inverse squares, is 83 cm⁻¹.", "The lowest optical vibration's kinetic energy is 64% F and 23% Sr, and the highest one's 68% F, 17% Ca and 15% Cu.", "Where the gap without exact exchange is narrow or closed, as it is here, HSE06's electronic permittivity can be far off.", "The structure's symmetry forbids piezoelectricity.", "For comparison, the crystal was relaxed again and calculated wholly in PBEsol, with a U of 7 eV on Cu. Its volume there is 0.8% smaller. Its gap on the k-mesh is then 3.18 eV. That gives a mean electronic permittivity of 2.26 and a static one of 7.86, with the lowest vibration at 67 cm⁻¹. That relaxation, and any run in PBEsol with phonons or Berry phases, count in this record's times, but not in its values.", "The remaining notes are on the crystal's structure and ground state.", "The magnetic order is undecided, since the lowest states are too close to rank with confidence.", "The gap depends on the order: in r²SCAN and on the same k-points, another state, with opposed spins and no net moment, has a gap that is 0.07 eV wider.", "A distortion to a lower symmetry strains the crystal by up to 2.9% and shifts atoms by up to 0.09 Å, which is averaged out in the structure that is given.", "Without a U, the gap in r²SCAN of a compound with moments on an open d shell can be several times too narrow."]}, "run_times": {"this_property": ["r²SCAN finite-difference Γ-point phonons with their ground state, 2 runs (18 atoms, spin-polarised): 11 min (108 k-points) and 26 min (320 k-points) on 16 vCPUs (Intel Xeon).", "r²SCAN single point with Berry-phase polarisation, 28 runs (18 atoms, 196 k-points, spin-polarised): 23 s to 1.8 min each on 16 vCPUs (Intel Xeon), summing to 29 min.", "HSE06 single point (18 atoms, 32 k-points, spin-polarised): 56 s on 16 vCPUs (Intel Xeon).", "HSE06 DFPT permittivity and Born charges with their ground state (18 atoms, 32 k-points, further k-points of its own for the field's response, spin-polarised): 10 min on 32 vCPUs (Intel Xeon).", "PBEsol+U single point, 4 runs (18 atoms, spin-polarised): from 17 s (24 k-points, light settings) to 24 s (40 k-points) on 4 vCPUs (Intel Xeon), summing to 81 s.", "PBEsol+U search for the lowest filling of the orbitals, 2 runs (18 atoms, 12 k-points, spin-polarised, light settings): 8 s to 2.8 min each on 4 vCPUs.", "PBEsol+U relaxation, 3 runs (18 atoms, spin-polarised): from 11 s to 20 s (both of those: 40 k-points, 6 steps) on 16 vCPUs (Intel Xeon), summing to 49 s.", "PBEsol+U single point with band energies, 2 runs (18 atoms, 144 k-points, spin-polarised): 16 s (bands at 32 k-points) and 23 s (bands at 75 k-points) on 16 vCPUs (Intel Xeon).", "PBEsol+U DFPT Γ-point phonons, permittivity and Born charges with their ground state (18 atoms, 40 k-points, further k-points of its own for the field's response, spin-polarised): 2.2 min on 16 vCPUs (Intel Xeon).", "Together these used 24 vCPU-hours."]}}